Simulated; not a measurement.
{"series": "Core levels after a step on hydroxylated rutile SnO₂(110), with 4.7 terminal OH and 4.7 bridging OH per nm²: first MMe₃ binds at O–H and loses Me as CH₄; and in this step H₂O replaces the grafted group's Me with OH, releasing CH₄", "what_changes": "the central atom M", "about": "These values are gathered from the members' own records, and the series may have further members that aren't given here. A pair of members is compared in the methods that have both. The methods disagree on it if two put it in opposite orders, each by more than any stated margin, and it's otherwise too close to tell if one is within that margin. Signs are counted likewise. A percentage is null where the mean size is within the margin. Agreement between methods doesn't show that they're right.", "quantities": [{"quantity": "O 1s binding energy from the clean face's vacuum level, in eV", "methods_and_checks": ["Plane-wave PAW DFT in VASP 6.6.1, as the difference of total energies with and without a core hole, corrected on a surface for the hole's periodic images. Each functional takes the same structure, which r²SCAN+rVV10 in our DFT code relaxed, mostly from a learned potential's proposal. Each element's binding energies are tied to one measured line, so the functionals' agreement on their size shows little, and it's their changes between members that test them. The runs have a frozen core, and on our test molecules r²SCAN's 2p shifts of Al, Si, P and S were on average 6 to 7% larger than all-electron PySCF's, by up to 0.6 eV, and some metals' were off by as large a share or more. A small shift whose initial- and final-state parts nearly cancel can be off by a larger one. A member with unlike atoms of an element gives the sort that its note names. Unless the quantity names an element, that atom can be of another element from one member to the next, as the one that binds comes first. Outside metals each face has its own zero, its vacuum level, so a change of binding energy between faces includes that of their potentials, and spectra wouldn't show it as it stands. Members can differ in their site and coverage, and their own records have the known errors."], "members": [{"member": "Ga", "note": "1s of O in CH4GaO, bonded to H and Ga; its sort is unchecked against measurements", "r²SCAN": 536.63, "HSE06": 536.62, "PBEsol": 536.61}, {"member": "In", "note": "1s of O in CH4InO, bonded to H and In; its sort is unchecked against measurements", "r²SCAN": 537.34, "HSE06": 537.33, "PBEsol": 537.33}], "agreement": {"margin": 0.1, "all methods": {"on_each_member's_sign": {"agree": 2, "disagree": 0}, "on_each_pair's_order": {"agree": 1, "disagree": 0}}, "HSE06 against r²SCAN": {"on_each_member's_sign": {"agree": 2, "disagree": 0}, "on_each_pair's_order": {"agree": 1, "disagree": 0}, "mean_difference": -0.01, "mean_absolute_difference_as_percent_of_the_mean_size": 0.0, "mean_absolute_difference_in_changes_between_members_as_percent_of_their_mean_size": 0.0}, "PBEsol against r²SCAN": {"on_each_member's_sign": {"agree": 2, "disagree": 0}, "on_each_pair's_order": {"agree": 1, "disagree": 0}, "mean_difference": -0.015, "mean_absolute_difference_as_percent_of_the_mean_size": 0.0, "mean_absolute_difference_in_changes_between_members_as_percent_of_their_mean_size": 1.4}}}, {"quantity": "C 1s binding energy from the clean face's vacuum level, in eV", "methods_and_checks": ["Plane-wave PAW DFT in VASP 6.6.1, as the difference of total energies with and without a core hole, corrected on a surface for the hole's periodic images. Each functional takes the same structure, which r²SCAN+rVV10 in our DFT code relaxed, mostly from a learned potential's proposal. Each element's binding energies are tied to one measured line, so the functionals' agreement on their size shows little, and it's their changes between members that test them. The runs have a frozen core, and on our test molecules r²SCAN's 2p shifts of Al, Si, P and S were on average 6 to 7% larger than all-electron PySCF's, by up to 0.6 eV, and some metals' were off by as large a share or more. A small shift whose initial- and final-state parts nearly cancel can be off by a larger one. A member with unlike atoms of an element gives the sort that its note names. Unless the quantity names an element, that atom can be of another element from one member to the next, as the one that binds comes first. Outside metals each face has its own zero, its vacuum level, so a change of binding energy between faces includes that of their potentials, and spectra wouldn't show it as it stands. Members can differ in their site and coverage, and their own records have the known errors."], "members": [{"member": "Ga", "note": "1s of C in CH4GaO, bonded to 3 H and Ga; its sort is unchecked against measurements", "r²SCAN": 289.34, "HSE06": 289.38, "PBEsol": 289.36}, {"member": "In", "note": "1s of C in CH4InO, bonded to 3 H and In; its sort is unchecked against measurements", "r²SCAN": 289.82, "HSE06": 289.9, "PBEsol": 289.84}], "agreement": {"margin": 0.1, "all methods": {"on_each_member's_sign": {"agree": 2, "disagree": 0}, "on_each_pair's_order": {"agree": 1, "disagree": 0}}, "HSE06 against r²SCAN": {"on_each_member's_sign": {"agree": 2, "disagree": 0}, "on_each_pair's_order": {"agree": 1, "disagree": 0}, "mean_difference": 0.06, "mean_absolute_difference_as_percent_of_the_mean_size": 0.0, "mean_absolute_difference_in_changes_between_members_as_percent_of_their_mean_size": 8.3}, "PBEsol against r²SCAN": {"on_each_member's_sign": {"agree": 2, "disagree": 0}, "on_each_pair's_order": {"agree": 1, "disagree": 0}, "mean_difference": 0.02, "mean_absolute_difference_as_percent_of_the_mean_size": 0.0, "mean_absolute_difference_in_changes_between_members_as_percent_of_their_mean_size": 0.0}}}, {"quantity": "shift from the substrate's own line, of a surface atom that the species has changed, in eV", "methods_and_checks": ["Plane-wave PAW DFT in VASP 6.6.1, as the difference of total energies with and without a core hole, corrected on a surface for the hole's periodic images. Each functional takes the same structure, which r²SCAN+rVV10 in our DFT code relaxed, mostly from a learned potential's proposal. Each element's binding energies are tied to one measured line, so the functionals' agreement on their size shows little, and it's their changes between members that test them. The runs have a frozen core, and on our test molecules r²SCAN's 2p shifts of Al, Si, P and S were on average 6 to 7% larger than all-electron PySCF's, by up to 0.6 eV, and some metals' were off by as large a share or more. A small shift whose initial- and final-state parts nearly cancel can be off by a larger one. A member with unlike atoms of an element gives the sort that its note names. Unless the quantity names an element, that atom can be of another element from one member to the next, as the one that binds comes first. Outside metals each face has its own zero, its vacuum level, so a change of binding energy between faces includes that of their potentials, and spectra wouldn't show it as it stands. Members can differ in their site and coverage, and their own records have the known errors."], "members": [{"member": "Ga", "note": "1s of surface O bonded to 2 Sn, and to Ga of the species; its sort is unchecked against measurements", "r²SCAN": 0.19, "HSE06": 0.18, "PBEsol": 0.24}, {"member": "In", "note": "1s of surface O bonded to 2 Sn, and to In of the species; its sort is unchecked against measurements", "r²SCAN": 0.13, "HSE06": 0.13, "PBEsol": 0.18}], "agreement": {"margin": 0.1, "all methods": {"on_each_member's_sign": {"agree": 2, "disagree": 0}, "on_each_pair's_order": {"agree": 0, "disagree": 0, "too_close_to_tell": 1}}, "HSE06 against r²SCAN": {"on_each_member's_sign": {"agree": 2, "disagree": 0}, "on_each_pair's_order": {"agree": 0, "disagree": 0, "too_close_to_tell": 1}, "mean_difference": -0.005, "mean_absolute_difference_as_percent_of_the_mean_size": 3.1, "mean_absolute_difference_in_changes_between_members_as_percent_of_their_mean_size": null}, "PBEsol against r²SCAN": {"on_each_member's_sign": {"agree": 2, "disagree": 0}, "on_each_pair's_order": {"agree": 0, "disagree": 0, "too_close_to_tell": 1}, "mean_difference": 0.05, "mean_absolute_difference_as_percent_of_the_mean_size": 31.2, "mean_absolute_difference_in_changes_between_members_as_percent_of_their_mean_size": null}}}]}